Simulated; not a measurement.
{"formula": "CdSbO2Cl", "space_group": "P2_1/m", "property": "spin–orbit splittings at the band edges", "method": {"name": "r²SCAN with spin–orbit coupling", "program": "dft", "known_error": "In our tests on 11 semiconductors with no atom heavier than tellurium, r²SCAN's split-off energies were typically 5% under the measured ones (in Carrier and Wei, arXiv:cond-mat/0403409), while its gaps are usually too narrow, and its spin splittings have had only one test against measurement (Sakano et al., arXiv:1205.3005)."}, "notes": ["The bands, and so the gap, were made self-consistent with spin–orbit coupling, with no atom moved.", "The crystal has an inversion, which with time reversal keeps every level twofold, so no band's spins are split.", "Coordinates of k are in the reciprocal axes of the conventional cell.", "The remaining notes are on the crystal's structure and ground state.", "The gap in r²SCAN is typically 20 to 30% too narrow, by our tests."], "structure": {"cell": {"a": 6.164, "b": 3.975, "c": 7.629, "beta": 103.84}, "sites": [["Cd", "2e", 0.1863, 0.25, 0.4311], ["Sb", "2e", 0.1722, 0.25, 0.9084], ["O", "2e", 0.9599, 0.25, 0.084], ["O", "2e", 0.9859, 0.25, 0.6564], ["Cl", "2e", 0.5547, 0.25, 0.3276]], "relaxed_in": "r²SCAN", "starting_structure": "a calculated one, made by putting other elements into a structure from the Materials Project or the Crystallography Open Database and relaxing it with the learned potential PET-OMat"}, "values": {"r²SCAN_gap_without_the_coupling_eV": 2.88, "r²SCAN_gap_with_the_coupling_eV": 2.87, "valence_top_at": "near k = (0.13, 0, 0.25)", "conduction_bottom_at": "zone-boundary point k = (0, 0, 0.5)", "valence_spin_splitting_meV": 0, "valence_spin_splitting_coefficient_α_eV_Å": 0, "conduction_spin_splitting_meV": 0, "conduction_spin_splitting_coefficient_α_eV_Å": 0}, "ground_state": {"method": "r²SCAN", "program": "dft", "energy_above_hull_meV_per_atom": 0, "magnetic_order": "none"}, "notes_on_the_results": {"notes": ["Without the coupling, neither edge is a threefold level that lies clear of the other bands, so no split-off energy is given."]}, "run_times": {"this_property": ["r²SCAN+SOC single point with band energies (10 atoms, 48 k-points, with a search for the band edges over many further k-points): 8 s on 16 vCPUs (AMD EPYC)."]}}